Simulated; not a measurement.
{"material": "amorphous SiO₂/largely crystalline HfO₂ with an oxide layer of 75% Ca and 25% Nb", "family": "dipole layers between amorphous silica and largely crystalline hafnia", "design": {"dopant": "Nb", "codopant": "Ca", "share": 75}, "added_cations_1e14_per_cm2": {"Ca": 5.44, "Nb": 1.81}, "method": "Learned potentials made this structure. NEP89 quenched the two films, and PET-MAD relaxed them, and then, with every mass set to 25 u, melted the middle of the stack at 5000 K, held it at 3200 K for 4.5 ps, cooled it to 1400 K in 9 ps and then to 100 K, and relaxed it. r²SCAN at 500 eV (PAW, Γ point, dipole correction) then relaxed it for up to 12 steps, towards 0.12 eV/Å. Atoms tagged 0 stayed where the potentials put them, and those tagged 2 moved as one body. The undoped stacks' and crystalline oxides' values were calculated beforehand in the DFT code, with the same PAW files. A threshold shift is the vacuum step of a blank, which is the same stack with a layer of HfO₂, less this stack's.", "check_against_measurements": "This method missed its check: for six elements, differences between mean shifts were 0.32 V off, where 0.25 was allowed and predicting no change gives 0.44. That supports a large change's direction, and not its size. The other quantities are unchecked. No measured shift was compared for Ca. No measured shift was compared for Nb.", "limits": "There is no silicon channel, gate metal or fixed charge, and the layer was put at the interface by hand. The potentials have no explicit long-range electrostatics. PET-MAD's energies favour large dipoles more than r²SCAN's do, so it probably exaggerates differences between layers. The slab's free faces can set its gap. The melt's height is fixed by an assumed volume for each oxide, which the added thickness mostly repeats.", "note": "This is one small glass. Its step scatters from glass to glass by 0.6 to 1.2 V, depending on the layer, so only the mean of many is a prediction. A state's shares are as the DFT code divides it among the atoms, and another division would give other shares.", "zero_of_the_shifts": "The blank only adds HfO₂ to HfO₂, which should shift nothing, yet its vacuum step lies 0.26 ± 0.05 V from that of the stack with no layer, for an unknown cause. So the zero of these shifts is unsure by about that much, and those from the blank were mostly more negative than the measured ones.", "threshold_shift_of_all_cells_V": {"mean": -0.777, "standard_error": 0.077, "cells": 128, "mean_from_the_stack_with_no_layer": -0.513}, "r2SCAN": {"vacuum_step_hafnia_less_silica_eV": -1.835, "slab_gap_eV": 2.454, "highest_filled_state_shares": {"Si": 0.03, "O": 0.95, "Hf": 0.0, "Ca": 0.02, "Nb": 0.0}, "lowest_empty_state_shares": {"Si": 0.0, "O": 0.29, "Hf": 0.04, "Ca": 0.01, "Nb": 0.65}, "threshold_shift_V": 0.294, "largest_force_left_eV_per_angstrom": 0.104, "dopants": {"Ca": {"effective_coordination_number": 4.81, "oxygen_bond_angstrom": 2.346, "share_of_its_oxygens_on_Si": 0.62, "share_of_its_oxygens_on_Hf": 0.59}, "Nb": {"effective_coordination_number": 4.65, "oxygen_bond_angstrom": 1.932, "share_of_its_oxygens_on_Si": 0.27, "share_of_its_oxygens_on_Hf": 0.73}}, "Si_O_Si_bridges": 39, "oxygens_on_one_Si": 19, "O_O_bonds": 0}, "structure_from_the_learned_potentials": {"cell_angstrom": [10.5, 10.5, 30.0], "elements": "Si O Si O O O O Si Si Si O Si Si O O O O O Si O O O Si Si O O Si O O Si Si O Si O O O O O Si O O Si O O O O O Si Si O O O O Si Si O O O O O O Si Si O O O O Si O Si O O O Hf Hf O Hf Hf O Hf Hf O O O O O O O O O Hf Hf Hf O O O O O O O Hf Hf Hf Hf O O O O Hf O O O Hf O O Hf O O O O O Hf O O O O O Hf O O O O Hf O Hf Hf Hf Hf O O O O O Hf O O Ca Nb Ca O O O O O Ca O O O O Nb Ca Ca Ca", "tags": "1111100100001101100111010101011000010011100001010010110000011100101110112221112112112111112221111212111212121111121222121121221211121111121112211111111111111111111", "positions_angstrom": [[6.098, 5.985, 9.95], [2.846, 3.12, 16.35], [1.643, 4.117, 11.01], [3.636, 2.576, 13.936], [7.167, 0.314, 10.241], [4.228, 0.771, 6.443], [3.615, 0.023, 8.798], [0.532, 6.756, 10.478], [8.544, 1.323, 6.559], [1.654, 8.799, 7.064], [7.317, 7.693, 6.541], [6.32, 3.353, 6.596], [6.847, 1.325, 11.458], [6.751, 2.815, 10.768], [10.498, 6.438, 8.985], [3.866, 5.048, 14.91], [0.518, 5.296, 11.382], [3.289, 8.769, 6.894], [4.272, 9.977, 7.413], [6.758, 5.809, 11.4], [9.789, 8.936, 16.386], [6.859, 5.65, 15.22], [1.027, 1.058, 6.275], [5.558, 3.009, 9.569], [3.034, 5.487, 8.46], [4.09, 10.201, 14.624], [7.544, 6.204, 7.183], [10.081, 7.676, 11.289], [8.376, 9.32, 8.424], [2.904, 3.731, 14.83], [9.139, 1.02, 13.655], [3.107, 3.1, 7.57], [0.102, 6.146, 7.405], [7.594, 2.522, 6.011], [7.888, 10.376, 6.144], [6.37, 3.2, 14.296], [9.104, 5.886, 6.876], [1.35, 9.315, 8.605], [9.037, 8.598, 15.022], [9.747, 0.21, 10.419], [2.111, 7.16, 10.338], [2.081, 4.222, 8.105], [1.308, 1.248, 7.88], [0.946, 4.78, 7.097], [2.177, 1.953, 5.497], [9.018, 9.914, 14.043], [8.712, 1.345, 8.204], [2.92, 9.24, 13.911], [7.343, 9.203, 7.144], [6.665, 4.953, 6.603], [8.966, 2.04, 14.884], [1.139, 9.95, 6.017], [2.966, 8.573, 16.85], [3.308, 6.126, 9.943], [8.544, 0.18, 9.328], [5.803, 9.532, 7.535], [6.145, 2.661, 8.074], [0.892, 7.412, 6.755], [7.179, 6.339, 8.762], [5.546, 0.948, 12.387], [1.383, 3.748, 9.458], [0.162, 1.583, 11.114], [2.012, 0.276, 8.992], [4.918, 3.121, 5.759], [9.698, 2.749, 10.688], [10.025, 1.533, 5.915], [1.566, 0.807, 10.44], [6.67, 6.97, 16.14], [5.415, 4.608, 9.478], [3.613, 2.255, 6.27], [4.732, 6.909, 10.041], [1.211, 6.491, 15.779], [2.096, 9.662, 22.654], [9.102, 7.99, 23.785], [0.363, 5.554, 22.176], [0.359, 3.596, 21.15], [9.065, 2.623, 21.489], [1.132, 9.505, 16.729], [9.111, 4.564, 22.682], [3.579, 4.427, 19.038], [1.994, 7.755, 20.013], [7.353, 6.745, 23.913], [8.61, 9.171, 19.318], [7.323, 1.343, 21.498], [5.6, 1.598, 23.359], [7.669, 3.488, 17.288], [3.444, 9.124, 19.934], [0.835, 1.046, 16.208], [3.614, 6.166, 20.159], [6.862, 6.66, 17.709], [3.843, 0.263, 23.192], [7.344, 0.262, 23.203], [5.599, 7.999, 23.778], [1.504, 9.397, 14.725], [3.839, 3.737, 21.051], [4.302, 2.265, 10.106], [0.405, 1.091, 21.353], [3.854, 9.185, 24.495], [1.456, 4.284, 14.265], [9.103, 1.594, 23.375], [4.708, 9.76, 16.61], [7.359, 4.928, 18.704], [10.057, 10.491, 19.801], [3.863, 5.557, 22.175], [2.612, 2.409, 19.293], [2.102, 1.598, 23.357], [1.502, 2.774, 11.839], [2.091, 7.091, 21.978], [8.009, 3.769, 15.33], [3.758, 1.18, 21.38], [9.026, 1.7, 19.603], [5.509, 9.884, 18.459], [2.079, 2.676, 21.615], [5.613, 4.571, 22.672], [7.445, 6.396, 20.256], [0.342, 0.26, 23.202], [5.593, 7.09, 21.972], [3.852, 6.743, 23.915], [6.021, 0.743, 16.028], [0.348, 9.18, 24.503], [7.537, 8.176, 15.456], [3.971, 0.544, 19.38], [7.342, 9.183, 24.503], [9.766, 7.384, 14.172], [2.112, 4.568, 22.673], [0.353, 6.739, 23.922], [7.384, 3.82, 20.751], [7.368, 5.555, 22.174], [2.667, 5.646, 17.717], [3.096, 4.924, 11.099], [5.17, 7.658, 16.142], [5.601, 9.663, 22.643], [5.326, 1.508, 14.31], [0.803, 7.718, 18.267], [0.53, 5.709, 17.591], [9.332, 7.39, 19.881], [5.682, 2.598, 21.514], [2.098, 7.994, 23.783], [0.681, 3.634, 17.821], [0.554, 6.105, 20.217], [9.222, 5.837, 18.477], [9.105, 7.087, 21.977], [9.096, 9.658, 22.657], [3.232, 6.771, 15.876], [1.002, 0.205, 18.5], [2.66, 9.71, 12.426], [0.4, 9.298, 12.372], [10.472, 5.561, 14.358], [8.673, 4.496, 11.256], [5.39, 4.547, 18.587], [5.468, 1.876, 19.595], [10.487, 1.039, 12.727], [7.948, 1.371, 12.634], [0.358, 8.762, 20.625], [3.316, 1.317, 11.777], [9.064, 4.621, 13.577], [3.368, 0.632, 17.425], [3.337, 7.665, 14.088], [9.699, 5.034, 15.974], [1.65, 2.087, 17.458], [5.578, 5.212, 13.313], [7.142, 1.253, 18.21], [5.579, 7.853, 19.785]]}, "structure_after_r2SCAN": {"cell_angstrom": [10.5, 10.5, 30.0], "elements": "Si O Si O O O O Si Si Si O Si Si O O O O O Si O O O Si Si O O Si O O Si Si O Si O O O O O Si O O Si O O O O O Si Si O O O O Si Si O O O O O O Si Si O O O O Si O Si O O O Hf Hf O Hf Hf O Hf Hf O O O O O O O O O Hf Hf Hf O O O O O O O Hf Hf Hf Hf O O O O Hf O O O Hf O O Hf O O O O O Hf O O O O O Hf O O O O Hf O Hf Hf Hf Hf O O O O O Hf O O Ca Nb Ca O O O O O Ca O O O O Nb Ca Ca Ca", "tags": "1111100100001101100111010101011000010011100001010010110000011100101110112221112112112111112221111212111212121111121222121121221211121111121112211111111111111111111", "positions_angstrom": [[6.115, 6.002, 9.954], [3.208, 3.156, 16.301], [1.678, 4.14, 10.998], [3.867, 2.615, 13.863], [7.183, 0.295, 10.237], [4.228, 0.771, 6.443], [3.615, 0.023, 8.798], [0.566, 6.79, 10.458], [8.544, 1.323, 6.559], [1.654, 8.799, 7.064], [7.317, 7.693, 6.541], [6.32, 3.353, 6.596], [6.905, 1.324, 11.435], [6.805, 2.812, 10.752], [10.498, 6.438, 8.985], [4.109, 5.092, 14.842], [0.573, 5.339, 11.382], [3.289, 8.769, 6.894], [4.272, 9.977, 7.413], [6.823, 5.846, 11.383], [10.019, 8.977, 16.297], [7.125, 5.639, 15.233], [1.027, 1.058, 6.275], [5.592, 3.02, 9.571], [3.034, 5.487, 8.46], [4.303, 10.243, 14.562], [7.544, 6.204, 7.183], [10.144, 7.734, 11.27], [8.376, 9.32, 8.424], [3.17, 3.762, 14.776], [9.236, 0.972, 13.611], [3.107, 3.1, 7.57], [0.102, 6.146, 7.405], [7.594, 2.522, 6.011], [7.888, 10.376, 6.144], [6.592, 3.242, 14.244], [9.104, 5.886, 6.876], [1.35, 9.315, 8.605], [9.262, 8.578, 14.949], [9.765, 0.246, 10.394], [2.143, 7.188, 10.312], [2.081, 4.222, 8.105], [1.308, 1.248, 7.88], [0.946, 4.78, 7.097], [2.177, 1.953, 5.497], [9.198, 9.862, 13.947], [8.712, 1.345, 8.204], [3.173, 9.256, 13.816], [7.343, 9.203, 7.144], [6.665, 4.953, 6.603], [9.122, 1.968, 14.864], [1.139, 9.95, 6.017], [3.231, 8.622, 16.767], [3.334, 6.14, 9.928], [8.544, 0.18, 9.328], [5.803, 9.532, 7.535], [6.145, 2.661, 8.074], [0.892, 7.412, 6.755], [7.179, 6.339, 8.762], [5.591, 0.952, 12.323], [1.384, 3.756, 9.458], [0.193, 1.616, 11.082], [2.012, 0.276, 8.992], [4.918, 3.121, 5.759], [9.708, 2.78, 10.696], [10.025, 1.533, 5.915], [1.587, 0.802, 10.45], [6.945, 6.974, 16.122], [5.442, 4.616, 9.508], [3.613, 2.255, 6.27], [4.753, 6.923, 10.025], [1.485, 6.485, 15.683], [2.536, 9.692, 22.52], [9.542, 8.021, 23.651], [0.803, 5.584, 22.042], [0.793, 3.621, 21.035], [9.503, 2.652, 21.358], [1.382, 9.496, 16.612], [9.552, 4.595, 22.548], [3.96, 4.448, 18.909], [2.417, 7.741, 19.846], [7.793, 6.776, 23.778], [8.976, 9.197, 19.278], [7.757, 1.37, 21.374], [6.041, 1.629, 23.225], [8.005, 3.471, 17.231], [3.834, 9.147, 19.814], [1.199, 1.059, 16.091], [4.038, 6.186, 20.032], [7.225, 6.709, 17.682], [4.284, 0.293, 23.058], [7.785, 0.293, 23.069], [6.04, 8.029, 23.644], [1.739, 9.361, 14.616], [4.277, 3.767, 20.912], [4.326, 2.288, 10.096], [0.842, 1.115, 21.225], [4.295, 9.215, 24.361], [1.708, 4.274, 14.226], [9.543, 1.625, 23.241], [5.018, 9.774, 16.503], [7.732, 4.922, 18.627], [10.459, 10.491, 19.728], [4.303, 5.588, 22.041], [2.997, 2.414, 19.211], [2.542, 1.629, 23.223], [1.53, 2.797, 11.819], [2.532, 7.122, 21.844], [8.254, 3.757, 15.266], [4.213, 1.216, 21.258], [9.456, 1.713, 19.492], [5.883, 9.904, 18.328], [2.514, 2.706, 21.483], [6.053, 4.602, 22.538], [7.867, 6.415, 20.152], [0.782, 0.291, 23.068], [6.033, 7.121, 21.838], [4.293, 6.774, 23.781], [6.321, 0.729, 15.895], [0.788, 9.211, 24.369], [7.76, 8.18, 15.391], [4.39, 0.567, 19.268], [7.782, 9.214, 24.369], [9.989, 7.346, 14.139], [2.552, 4.599, 22.539], [0.793, 6.77, 23.787], [7.809, 3.846, 20.61], [7.808, 5.585, 22.04], [2.991, 5.713, 17.656], [3.12, 4.945, 11.079], [5.438, 7.634, 16.145], [6.042, 9.694, 22.509], [5.563, 1.537, 14.228], [1.071, 7.729, 18.158], [0.864, 5.671, 17.491], [9.753, 7.417, 19.737], [6.108, 2.618, 21.376], [2.539, 8.024, 23.649], [1.039, 3.613, 17.732], [0.982, 6.099, 20.073], [9.58, 5.817, 18.379], [9.546, 7.118, 21.843], [9.536, 9.688, 22.523], [3.495, 6.815, 15.799], [1.349, 0.212, 18.374], [2.883, 9.716, 12.335], [0.624, 9.353, 12.24], [10.706, 5.535, 14.279], [8.75, 4.576, 11.188], [5.756, 4.582, 18.449], [5.905, 1.888, 19.461], [10.56, 1.046, 12.675], [7.964, 1.305, 12.67], [0.798, 8.766, 20.502], [3.371, 1.373, 11.774], [9.266, 4.603, 13.53], [3.751, 0.686, 17.344], [3.656, 7.707, 14.021], [9.986, 4.986, 15.901], [2.006, 2.062, 17.371], [5.825, 5.271, 13.33], [7.565, 1.23, 18.054], [6.045, 7.897, 19.64]]}, "run_times": ["melt and quench of 2 cells with the learned potential PET-MAD, 64 runs (163 atoms): 3,437 to 7,328 s each on 4 vCPUs (AMD EPYC).", "r²SCAN relaxation, 128 runs (163 atoms): 124 to 927 s each on 16 vCPUs (AMD EPYC, Intel Xeon).", "HSE06 single point, 4 runs (163 atoms): 582 to 1,084 s each on 16 vCPUs (AMD EPYC, Intel Xeon)."]}